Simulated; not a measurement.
{"formula": "Ba2ScSnO6", "space_group": "Fm-3m", "property": "orbital make-up of the electronic states", "method": {"name": "r²SCAN, with Löwdin's projections of the states", "program": "our DFT code", "known_error": "In our tests on 61 crystals, our DFT code and VASP agreed within 0.05 eV on a centre and 1 point on a share nine times in ten, but another choice of orbitals often changes a share by 10 to 60% of itself, and typically moves a centre by 0.1 eV, or by 0.3 for an early metal's d and 0.7 for a metal's p."}, "notes": ["Our DFT code projects the states on free atoms' orbitals, made orthogonal by Löwdin's method, and our own script averages over energy, so counts and shares are approximate.", "A shell's centre is the mean energy of the middle 80% of its filled states, over all its element's atoms, and its marks are the means around their 10% and 90% points. Its count includes its share of the bonds, so a formally empty shell has one too.", "What a shell has below the lowest energy that is counted, as in the 2s bands of N, O and F, is left out, so its count can be short.", "Energies are from the Fermi level, and states are counted down to −12 eV, or −17 for Ba 5p and Sn 5s. A shell may have gaps between its marks, so its centre is a mean and needn't be a level. Weight in a distant band can pull a mark far out, and the centre too.", "Densities of states are of both spins, and are converged to about 5%, except beside narrow peaks and in dips. Those at the Fermi level are averaged over about 0.1 eV, so beside a steep edge they take in its tail.", "The rest of the states lies in shells that aren't named, such as most elements' outer s, or in no orbital, as between the atoms. Most metals' empty p shells aren't projected on, so their neighbours' counts and shares take in part of that weight.", "The empty d shell of Ba is projected on for the shares, and not for the counts.", "The d shells of Ba and Sc are wide enough to take in part of the neighbours' states, so their weight in the filled states and at the Fermi level can be too high.", "These states are calculated without spin–orbit coupling, which would split Ba 5p and Sn 5p.", "The remaining notes are on the crystal's structure and ground state.", "r²SCAN can give a metal moments that are too large, or that the real one lacks, and can choose the wrong order."], "caution": "The crystal's structure or ground state is in some doubt; see the notes after the results.", "values": {"filled_shells": {"Ba 5p": {"electrons_per_atom": 5.9, "centre_eV": -10.27, "lower_mark_eV": -10.5, "upper_mark_eV": -9.4}, "Sc 3d": {"electrons_per_atom": 1.3, "centre_eV": -2.17, "lower_mark_eV": -4.7, "upper_mark_eV": -1.1}, "Sn 5s": {"electrons_per_atom": 0.6, "centre_eV": -5.86, "lower_mark_eV": -6.1, "upper_mark_eV": -5.7}, "Sn 5p": {"electrons_per_atom": 0.9, "centre_eV": -3.36, "lower_mark_eV": -4.7, "upper_mark_eV": -2.4}, "O 2p": {"electrons_per_atom": 5.1, "centre_eV": -1.54, "lower_mark_eV": -3.8, "upper_mark_eV": -0.4}}, "states_at_the_fermi_level_per_eV_per_atom": 0.53, "mean_states_per_eV_per_atom_in_ranges_from_the_fermi_level": {"−1.5 to 0 eV": 1.17, "−0.3 to 0 eV": 0.66, "0 to 0.3 eV": 0.33, "0 to 1.5 eV": 0.067}, "shares_at_the_fermi_level_percent": {"O 2p": 96, "Ba 5d": 2, "the rest": 2}, "states_at_the_fermi_level_per_eV_per_atom_of_its_element": {"Ba 5d": 0.041, "Sc 3d": 0.019, "Sn 5s": 0.0, "Sn 5p": 0.016, "O 2p": 0.85}}, "structure": {"cell": {"a": 8.316}, "sites": [["Ba", "8c", 0.25, 0.25, 0.25], ["Sc", "4a", 0, 0, 0], ["Sn", "4b", 0.5, 0.5, 0.5], ["O", "24e", 0.2522, 0, 0]], "relaxed_in": "r²SCAN", "starting_structure": "a calculated one from the Alexandria database"}, "ground_state": {"method": "r²SCAN", "program": "our DFT code", "energy_above_hull_meV_per_atom": 24, "magnetic_order": "ferromagnetic"}, "notes_on_the_results": {"notes": ["Within 1.5 eV of the Fermi level the density of states, per eV and atom and averaged over about 0.1 eV, is highest (1.72) at the lower end of that range. Within 1.5 eV of the Fermi level it is lowest (0.000) at the upper end of that range.", "The remaining notes are on the crystal's structure and ground state.", "The crystal's carriers and moments are those of holes in its anions' p bands. A functional without exact exchange spreads such holes too far, and so can a hybrid on the same symmetric structure. A real crystal would probably trap them, on single anions or in bonds between two, and not be a magnetic metal."]}, "run_times": {"this_property": ["Our DFT code, r²SCAN single point with density of states, 2 runs (10 atoms, 8×8×8 k-mesh, 14×14×14 k-mesh for the density of states, spin-polarised): 16 to 20 s each on 16 vCPUs (AMD EPYC).", "Of these, the runs added for the analysis of the shells (methods run: r²SCAN) used 4.3 vCPU-minutes.", "Of these, the runs added for the analysis of the Fermi level (methods run: r²SCAN) used 5.3 vCPU-minutes.", "A calculation may also rest on runs that weren't added for it."]}}